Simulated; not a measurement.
{"formula": "Ba4SiAs4", "space_group": "P4_2/nmc", "property": "effective masses", "method": {"name": "r²SCAN+rVV10 without spin–orbit coupling or phonons, as the bare bands' conductivity masses, averaged over each edge's carriers at 300 K", "program": "The DFT code and BoltzTraP2 26.3.1", "known_error": "In our tests against HSE06 with spin–orbit coupling, r²SCAN's mean masses were 8% off for the electrons of 12 semiconductors and 13% off for the holes of nine, which were mostly too light."}, "notes": ["A carrier's mass is the harmonic mean over directions.", "The distance to the next band is the least at one k-point, among the states within 0.1 eV of the edge.", "Spin–orbit coupling splits a degenerate valence top, and can make the holes' density-of-states mass lighter.", "Coordinates of k are in the reciprocal axes of the conventional cell."], "caution": "The crystal's structure or ground state is in some doubt; see the notes after the results.", "values": {"electron_mass_mₑ": 0.55, "electron_masses_by_direction_mₑ": {"in the ab plane": 0.48, "along c": 0.74}, "electron_density_of_states_mass_mₑ": 0.81, "effective_density_of_conduction_states_at_300_K_per_cm3": 1.8e+19, "conduction_bottom_at": "near k = (0, 0, 0.25)", "distance_to_the_next_conduction_band_eV": 0.36, "hole_mass_mₑ": 0.89, "hole_masses_by_direction_mₑ": {"in the ab plane": 0.73, "along c": 1.6}, "hole_density_of_states_mass_mₑ": 1.4, "effective_density_of_valence_states_at_300_K_per_cm3": 4.1e+19, "valence_top_at": "Γ", "distance_to_the_next_valence_band_eV": 0.0}, "structure": {"origin_choice": 2, "cell": {"a": 9.333, "c": 6.796}, "sites": [["Ba", "8g", 0.25, 0.019, 0.5671], ["Si", "2a", 0.75, 0.25, 0.75], ["As", "8g", 0.25, 0.533, 0.0564]], "relaxed_in": "r²SCAN+rVV10", "starting_structure": "a calculated one from the Alexandria database"}, "ground_state": {"method": "r²SCAN+rVV10", "program": "dft", "energy_above_hull_meV_per_atom": 31, "magnetic_order": "none"}, "notes_on_the_results": {"notes": ["Two bands meet at the valence top, to within 5 meV.", "The remaining notes are on the crystal's structure and ground state.", "The crystal lies 31 meV per atom above another structure of this formula, a measured one (COD 1536002) in space group P-43n.", "At its size, the gap in r²SCAN+rVV10 is typically 20 to 40% too narrow, by our tests, and can be under half the real one."]}, "run_times": {"this_property": ["r²SCAN+rVV10 single point with band energies, 6 runs (18 atoms, 54 k-points): from 11 s (bands at 18 k-points) to 57 s (bands at 320 k-points) on 16 vCPUs (AMD EPYC), summing to 3.4 min.", "r²SCAN+rVV10 single point with band energies (18 atoms, 54 k-points, bands at 1 k-point): 16 s on 4 vCPUs (AMD EPYC).", "BoltzTraP2, band interpolation and Boltzmann transport (18 atoms, 9 bands, 362 irreducible k-points): 7 s on 4 vCPUs (Intel Xeon).", "Together these used 56 vCPU-minutes."]}}